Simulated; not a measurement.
{"formula": "Ba3Al2Si2", "space_group": "Immm", "property": "electron–phonon coupling and superconductivity", "method": {"name": "Harmonic phonons and their coupling to the electrons by linear response in r²SCAN, without spin–orbit coupling, and then the isotropic Eliashberg equations, with an assumed μ* of 0.13, the conventional value (arXiv:cond-mat/9604124), which we take at the phonons' root mean square energy", "program": "dft", "known_error": "In our tests on 39 superconductors it gave 0.3 to 5.5 times the measured transition temperature, and typically 1.3 times, on 20 its λ was typically 1.5 times the value inferred from experiment, and a few metals that hardly superconduct, or don't, got transitions of up to 12 K."}, "notes": ["The mesh of phonons stands for a supercell 13 Å wide. The electrons' smearing of 0.4 eV, with which the phonons were calculated, can hide a weak charge-density wave. For the sums over the Fermi surface, the phonons and their coupling were interpolated onto a much denser mesh.", "A transition temperature of zero means that none was found down to 0.1 K."], "caution": "Some of these results are doubtful; see the notes after them.", "values": {"electron_phonon_coupling_lambda": 0.33, "lambda_by_the_element_that_moves": {"Ba": 0.14, "Al": 0.11, "Si": 0.08}, "three_lowest_branches_share_of_lambda_percent": 15, "most_strongly_coupled_share_of_the_zone_that_gives_half_of_lambda_percent": 42, "superconducting_temperature_K": 0.0, "superconducting_temperature_at_other_mu_star_K": {"0.10": 0.15, "0.16": 0}, "superconducting_temperature_anisotropic_K": 0.0, "sommerfeld_coefficient_with_phonon_enhancement_mJ_per_K2_per_mol_of_formula_units": 8.7, "states_of_both_spins_at_fermi_level_per_eV_per_atom": 0.4, "plasma_energy_eV": 2.1, "root_mean_square_fermi_speed_1e6_m_per_s": 0.37, "coupling_weighted_logarithmic_mean_phonon_energy_meV": 15, "coupling_weighted_root_mean_square_phonon_energy_meV": 19, "lambda_times_mean_square_phonon_energy_meV2": 120, "phonon_energy_below_which_half_of_lambda_lies_meV": 18, "highest_phonon_energy_meV": 46}, "structure": {"cell": {"a": 4.309, "b": 5.149, "c": 19.971}, "sites": [["Ba", "2a", 0, 0, 0], ["Ba", "4j", 0.5, 0, 0.1846], ["Al", "4i", 0, 0, 0.4348], ["Si", "4j", 0.5, 0, 0.3667]], "relaxed_in": "r²SCAN", "starting_structure": "a measured one from the Crystallography Open Database"}, "ground_state": {"method": "r²SCAN", "program": "dft", "energy_above_hull_meV_per_atom": 0, "magnetic_order": "none"}, "notes_on_the_results": {"notes": ["With an eighth of the points on the mesh for the Fermi surface, λ comes out within 1%. The full mesh's density of states is within 3% of the converged one. The phonons' own mesh wasn't refined. The phonons were calculated directly at none of the wavevectors that would double the primitive cell, so an instability there could be missed.", "The remaining notes are on the crystal's structure and ground state.", "Its volume ends 6% larger than in the measured structure from which it began, which is beyond the usual error."]}, "run_times": {"this_property": ["r²SCAN single point, 2 runs (7 atoms): 5 s (48 k-points) and 15 s (480 k-points) on 4 vCPUs (AMD EPYC).", "r²SCAN relaxation (7 atoms, 240 k-points, 2 steps): 6 s on 16 vCPUs (AMD EPYC).", "r²SCAN DFPT electron–phonon coupling with its ground state, Boltzmann resistivity and Eliashberg equations (7 atoms, 243 k-points, 9-point q-mesh, 4,608-point fine k- and q-mesh): 20 min on 60 vCPUs (Intel Xeon).", "Together these used 20 vCPU-hours."]}}